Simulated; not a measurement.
{"material": "amorphous Sb₅₆Te₄₄", "family": "selector and phase-change alloys", "design": {"base": "Te", "second": "Sb", "second_percent": 56, "third": null, "third_percent": 0, "fourth": null, "fourth_percent": 0}, "nominal_atomic_percent": {"Sb": 56.0, "Te": 44.0}, "method": "One cell of this glass, which learned potentials quenched from the melt and DFT then relaxed. One cell's values scatter about the glass's. The melts were cooled under a load, which was chosen to bring six trial glasses near their measured densities. So fast a quench leaves more disorder than a real glass has, and the composition may really crystallise or unmix. VASP then calculated the cells in r²SCAN+rVV10 at one k-point, without spin. A cell counts as relaxed if no force is over 0.15 eV/Å. A learned potential proposes how the ions follow a strain or a field, and directions in which it slides are pinned. That can leave one cell's modulus a fifth too high. The moduli are Voigt's averages, an upper bound. Neighbours are counted within 0.4 Å of the sum of their covalent radii but not across four-membered rings, and their means are over the atoms. The mean bond length averages each kind of bond's median. The formation energy is from the elements' crystals and molecules, whose runs had their own cutoff and k-meshes, with no correction. The electrons' responses are plain r²SCAN's. The spectrum is of independent electrons on a finer mesh, with the empty bands raised by HSE06's shift. Tauc's line is fitted where α is 100,000 to 400,000 per cm. The index is at 1550 nm, from that spectrum alone. The index leaves out the defects' absorption, below the Tauc gap or under 0.25 eV in r²SCAN. A nearly gapless cell's index can be a fifth from the others'.", "check_against_measurements": {"summary": "Against measurements on chalcogenide films and glasses, this method's mean error, and its root-mean-square error in a change, were: density 3% low and 4% (32 cases, and 1 with no value); Young's modulus 14% low and 20% (32 cases); index 7% high and 11% (18 cases); dielectric constant κ 4% high and 24% (8 cases, and 2 with no value); Tauc gap 22% low and 29% (27 cases). Over amorphous materials of all sorts, they were 1% high and 2% for 50 bond lengths, and 1% high and 13% for 53 coordination numbers. Between like materials the Tauc gap did no better than predicting no change. There were too few cases to judge dielectric constant κ. No formation energy or thermal conductivity was compared.", "properties": {"density": {"bar": "met", "least_change_taken_as_resolved": "10%"}, "Young's modulus": {"bar": "missed, with an error in a change of 20%, against a bar of 13% and 44% for predicting no change", "least_change_taken_as_resolved": "22%"}, "refractive index": {"bar": "missed, with an error in a change of 11%, against a bar of 3.5% and 22% for predicting no change", "least_change_taken_as_resolved": "13%"}, "mean bond length": {"bar": "missed, with an error in a change of 2.7% among films, against a bar of 2% and 22% for predicting no change", "least_change_taken_as_resolved": "4%"}, "mean coordination number": {"bar": "missed, with an error in a change of 13% (15% among films), against a bar of 10% and 69% for predicting no change", "least_change_taken_as_resolved": "17%"}}, "failed": {"Tauc gap, between like materials": "an error in a change of 29%, against a bar of 9% and 24% for predicting no change"}}, "atoms_in_the_cell": {"Sb": 56, "Te": 44}, "density_g_per_cm3": 5.955, "youngs_modulus_gpa": 22.715, "mean_coordination": 2.88, "mean_bond_length_angstrom": 2.908, "formation_energy_ev_per_atom": 0.042, "refractive_index": 5.61, "tauc_gap_ev": 0.508, "bulk_modulus_gpa": 18.839, "shear_modulus_gpa": 8.743, "hse06_gap_between_levels_at_gamma_ev": 0.681, "failures": ["It gave no response to a field. The electrons didn't reach self-consistency."], "structure_from_the_learned_potential": {"cubic_cell_side_angstrom": 14.963, "positions_angstrom": {"Sb": [[6.638, 8.063, 3.592], [2.68, 9.283, 6.896], [3.69, 5.079, 0.464], [7.767, 10.23, 9.59], [13.969, 5.76, 12.492], [10.32, 5.915, 2.088], [4.533, 3.946, 3.025], [7.09, 0.902, 1.278], [14.791, 0.526, 13.097], [12.916, 3.341, 0.196], [2.207, 2.638, 6.297], [10.55, 4.8, 14.405], [11.46, 0.922, 0.933], [13.953, 7.288, 10.079], [9.083, 2.097, 13.559], [1.266, 13.852, 0.039], [4.464, 10.628, 5.069], [9.645, 14.536, 7.139], [10.488, 10.027, 3.27], [4.488, 12.951, 11.868], [1.763, 3.987, 3.782], [4.191, 0.136, 4.804], [4.092, 12.887, 1.369], [8.349, 0.578, 4.748], [1.352, 14.359, 10.937], [11.745, 7.265, 13.527], [11.903, 11.03, 6.718], [14.027, 5.179, 8.045], [13.563, 1.917, 8.999], [13.784, 14.057, 9.528], [13.529, 14.854, 2.76], [7.995, 4.677, 5.707], [8.382, 3.437, 11.041], [12.628, 2.635, 11.872], [4.412, 9.203, 2.065], [12.201, 13.855, 13.913], [1.408, 2.794, 13.953], [6.214, 12.364, 8.094], [8.478, 8.57, 7.085], [8.472, 12.01, 11.744], [1.94, 1.776, 9.486], [1.327, 7.16, 13.524], [0.812, 10.926, 10.98], [6.474, 13.295, 5.001], [5.021, 4.896, 8.783], [11.672, 9.816, 10.222], [0.137, 9.434, 14.902], [1.875, 6.664, 5.359], [5.538, 2.802, 12.282], [4.647, 5.488, 11.661], [1.049, 5.946, 1.202], [0.096, 13.569, 6.996], [10.641, 1.94, 8.535], [4.293, 0.8, 1.916], [11.364, 2.504, 4.193], [5.339, 9.039, 10.674]], "Te": [[2.77, 14.0, 7.827], [4.786, 1.939, 9.455], [10.792, 0.422, 11.697], [3.66, 1.106, 13.57], [13.122, 10.151, 4.277], [1.917, 5.096, 7.984], [5.044, 8.024, 7.815], [14.554, 1.68, 6.058], [1.667, 8.252, 2.772], [5.239, 5.86, 5.054], [6.822, 12.708, 2.176], [12.747, 8.158, 1.071], [10.151, 12.014, 14.802], [2.71, 12.562, 3.889], [14.004, 12.519, 1.174], [9.049, 3.463, 2.827], [11.001, 4.731, 10.724], [10.897, 4.006, 6.597], [13.08, 4.375, 2.971], [10.456, 12.839, 2.507], [3.874, 11.264, 9.538], [1.653, 8.21, 10.276], [2.394, 11.367, 13.386], [6.076, 10.97, 13.134], [6.813, 3.515, 0.031], [6.957, 14.102, 10.206], [14.559, 10.746, 7.894], [11.14, 8.15, 7.933], [7.566, 9.865, 1.397], [8.936, 10.997, 5.522], [7.156, 14.824, 13.601], [10.488, 12.22, 9.333], [7.664, 6.876, 1.174], [11.911, 13.801, 5.692], [7.838, 5.556, 8.476], [9.485, 9.017, 11.842], [9.678, 7.081, 4.869], [13.561, 10.488, 12.73], [6.44, 2.001, 6.198], [14.042, 6.955, 5.834], [1.02, 1.168, 2.051], [1.625, 4.005, 11.359], [4.545, 7.641, 14.617], [7.482, 5.847, 12.248]]}}, "structure_relaxed_by_dft": {"cubic_cell_side_angstrom": 15.135, "positions_angstrom": {"Sb": [[6.682, 8.172, 3.57], [2.647, 9.237, 7.032], [3.535, 5.243, 0.409], [7.625, 10.421, 9.533], [14.209, 5.924, 12.679], [10.458, 6.082, 2.109], [4.478, 3.986, 2.9], [7.287, 0.996, 1.344], [14.99, 0.506, 13.159], [13.16, 3.432, 0.462], [2.002, 2.631, 6.209], [10.77, 4.812, 14.671], [11.749, 1.009, 1.237], [14.147, 7.431, 10.197], [9.246, 2.075, 13.805], [1.471, 13.964, 14.972], [4.796, 10.474, 5.505], [9.879, 14.59, 7.478], [10.817, 10.054, 3.359], [4.758, 13.486, 11.596], [1.633, 3.891, 3.594], [4.598, 0.131, 4.992], [4.25, 12.923, 1.667], [8.794, 0.507, 5.003], [1.303, 14.529, 10.934], [11.834, 7.271, 13.577], [12.109, 10.96, 6.972], [14.1, 5.454, 8.003], [13.633, 2.108, 9.202], [13.896, 14.403, 9.571], [13.946, 0.08, 3.001], [7.902, 4.709, 5.739], [8.603, 3.387, 11.227], [12.801, 2.617, 12.029], [4.573, 9.364, 1.875], [12.461, 14.137, 14.305], [1.541, 2.777, 13.86], [5.874, 12.176, 7.719], [8.537, 8.549, 7.189], [8.512, 12.116, 11.681], [2.018, 1.685, 9.32], [1.228, 7.567, 13.666], [0.756, 11.24, 11.004], [6.882, 13.46, 4.924], [4.955, 4.857, 8.847], [11.309, 9.311, 10.847], [15.037, 9.867, 14.894], [1.806, 6.976, 5.245], [5.647, 2.649, 12.287], [4.679, 5.321, 11.777], [0.933, 6.308, 1.155], [15.13, 13.835, 7.009], [10.762, 1.948, 8.678], [4.51, 0.72, 2.104], [11.41, 2.606, 4.263], [5.329, 9.324, 10.83]], "Te": [[2.716, 14.21, 7.816], [4.847, 1.855, 9.423], [11.059, 0.336, 12.038], [3.794, 1.057, 13.729], [13.4, 10.515, 4.318], [1.763, 5.137, 7.769], [4.944, 7.947, 8.118], [14.496, 1.758, 6.008], [1.715, 8.622, 2.65], [5.112, 5.888, 5.004], [7.075, 12.746, 2.168], [12.788, 8.379, 0.884], [10.378, 12.209, 14.882], [3.129, 12.554, 4.27], [14.556, 12.838, 1.436], [9.112, 3.67, 2.897], [11.101, 4.759, 10.915], [10.795, 3.994, 6.693], [13.144, 4.581, 3.132], [10.553, 12.782, 2.447], [3.789, 11.455, 9.584], [1.587, 8.463, 10.387], [2.368, 11.608, 13.575], [6.043, 11.452, 13.121], [6.884, 3.478, 15.038], [7.035, 14.321, 10.16], [14.841, 11.084, 8.058], [11.011, 7.909, 8.331], [7.776, 9.779, 1.328], [9.233, 10.945, 5.651], [7.401, 14.956, 13.912], [11.035, 11.908, 9.777], [7.755, 6.881, 1.171], [12.046, 13.678, 5.952], [7.733, 5.45, 8.592], [8.86, 9.166, 12.288], [9.585, 7.038, 4.988], [13.594, 11.002, 12.696], [6.693, 1.884, 6.287], [14.143, 7.36, 5.877], [1.3, 1.289, 2.229], [1.661, 3.926, 11.296], [4.611, 7.723, 14.732], [7.496, 5.761, 12.363]]}}, "run_times": ["melt and quench on a learned NEP in LAMMPS, and an anneal on PET-MAD-S 1.6, 6 runs (100 atoms): 803 to 1,059 s each on 4 vCPUs (Intel Xeon).", "r²SCAN+rVV10 relaxation in VASP, 6 runs (100 atoms): 669 to 1,993 s each on 16 vCPUs (AMD EPYC).", "r²SCAN response to a field in VASP, with no result, 2 runs: 151 to 11,154 s each on 16 vCPUs (AMD EPYC).", "r²SCAN+rVV10 elastic constants in VASP, 6 runs (100 atoms): 903 to 1,572 s each on 16 vCPUs (AMD EPYC, Intel Xeon).", "HSE06 levels in VASP, 4 runs (100 atoms): 135 to 190 s each on 16 vCPUs (AMD EPYC, Intel Xeon).", "r²SCAN optical spectrum in VASP, 4 runs (100 atoms): 480 to 791 s each on 16 vCPUs (AMD EPYC, Intel Xeon).", "r²SCAN response to a field in VASP, 2 runs (100 atoms): 4,506 to 9,052 s each on 16 vCPUs (AMD EPYC).", "r²SCAN+rVV10 force constants in VASP (100 atoms): 1,044 s on 16 vCPUs (AMD EPYC)."]}